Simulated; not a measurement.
{"material": "La2Zn17", "space_group": "R-3m (166)", "method": "Plane-wave PAW DFT in our DFT code, on a perfect, fully ordered crystal, which may really be disordered, or stable only at another pressure or temperature. The main method, r²SCAN, relaxed it at 0 K within its space group, and searched its primitive cell for a lower electronic or magnetic state. Its Fermi surface is in r²SCAN, PBEsol, LAK (the meta-GGA of Lebeda, Aschebrock and Kümmel), HSE06 and r²SCAN with spin–orbit coupling, all from that structure and any moments, with no further search. Spin–orbit coupling is left out unless it's named. The interpolated bands were cut into sheets at a row of energies, for a thermal mean at 295 K, and Chambers's formula was summed over the electrons' semiclassical orbits on them, without magnetic breakdown. Except in any section on phonons, the scattering isn't calculated. Every state is assumed to have either the same mean free path λ or the same relaxation time, whose size then cancels from the weak-field Hall coefficient. In r²SCAN, PBEsol, LAK, HSE06 and r²SCAN with spin–orbit coupling the sheets are the program's coarser ones, since the run with the usual ones failed. The Hall tensors for assumed scattering in r²SCAN, PBEsol, LAK, HSE06 and r²SCAN with spin–orbit coupling, at 295 K, and any bands' parts of them, come instead from further runs, in which our own code summed the weak-field limit of Chambers's formula over the sheets' triangles, with no orbits. Those sheets were cut at the usual accuracy, though in r²SCAN, PBEsol, LAK, HSE06 and r²SCAN with spin–orbit coupling without the program's optional refinement.", "definitions": "The Hall tensor R is that of E = (R B) × J, and is negative for electrons. Its mean is a third of its trace. The Hall density is 1/|eR|, from that mean, and counts the carriers only for a single round pocket. ρλ is the resistivity times an equal path, and its mean is that of the mean conductivity. The Hall mobility is the size of the mean R over the mean resistivity, so in an anisotropic metal it mixes directions. It's left out where the anisotropy is extreme, or puts it above the mobility for every choice of axes. The ballistic conductance is per area of the named plane. x lies along a, y in the plane of a and b, and z at right angles to both.", "tests": "Our tests, as shares of a Hall tensor's largest component (or of 0.5e-10 m³/C, if that is more), for assumed scattering: in the main method, finer meshes and sheets moved about 4,000 metals' tensors at 0 K by a median 0.3%, about one in 100 by over 10%, and the worst by 56%. Our own sum over the triangles stands in for the orbits where the usual sheets failed, where ρλ differs over tenfold between directions, or where the tensors at 0 and 295 K lie very far apart. In PBEsol, VASP with BoltzTraP2 repeated 131 cells of up to 8 atoms within a median 2.5% for equal paths and 5% for equal times, though a tenth were over about 20% off, and the worst 73%. The finer settings moved the mean transverse magnetoresistance at 100 T nm by a median 0.3% of itself and up to 20%, where it's over 0.001%. HSE06's k-mesh is twice as coarse as the others', and neither it nor the phonons' meshes were tested.", "lab_check": "Our Hall coefficients missed their lab check, which was fixed beforehand for equal paths. In 15 nonmagnetic compounds at room temperature, two of them silicides and none an aluminide, the main method's differed from the measured ones by a median 59%, with one sign wrong, and 5 of 14 elements' signs were wrong too. For equal times the compounds' differed by 57%, with no sign wrong. With the phonons' own scattering they differed by 39%, with no sign wrong, in the 14 that gave a value. Most of the measurements are of films or were read off figures, and three doubtful ones were left out. Other studies of three of our worst misses, which we looked for only afterwards, differ from those used by up to tenfold and lie nearer to ours, so these figures may overstate our errors up to twofold.", "series": ["The La–Zn system: Hall coefficients", "Crystals in R-3m with 2+3+6+6 Zn and 2 X in the primitive cell: Hall coefficients"], "doubts": ["Some of these results are doubtful; see the notes after them."], "with_the_phonons'_scattering": "Its phonons weren't calculated, so its stability is unchecked too.", "Hall_coefficient_at_295_K_for_assumed_scattering_1e-10_m3_C": {"r²SCAN": {"equal_mean_free_paths": {"field along a": 2.44, "field along c": 3.95, "mean": 2.95}, "equal_relaxation_times": {"field along a": 0.99, "field along c": 4.67, "mean": 2.21}}, "PBEsol": {"equal_mean_free_paths": {"field along a": 3.59, "field along c": 3.52, "mean": 3.57}, "equal_relaxation_times": {"field along a": 1.66, "field along c": 4.52, "mean": 2.61}}, "LAK": {"equal_mean_free_paths": {"field along a": 1.7, "field along c": 3.86, "mean": 2.42}, "equal_relaxation_times": {"field along a": 0.263, "field along c": 4.15, "mean": 1.56}}, "HSE06": {"equal_mean_free_paths": {"field along a": 2.62, "field along c": 3.62, "mean": 2.96}, "equal_relaxation_times": {"field along a": 0.808, "field along c": 3.91, "mean": 1.84}}, "r²SCAN with spin–orbit coupling": {"equal_mean_free_paths": {"field along a": 2.45, "field along c": 3.97, "mean": 2.96}, "equal_relaxation_times": {"field along a": 0.98, "field along c": 4.7, "mean": 2.22}}}, "its_mean_for_equal_paths": {"sign": "All 5 methods with a value have it positive, though they share that assumption.", "range_across_methods_1e-10_m3_C": 1.15, "as_percent_of_their_mean_size": 39.0}, "from_that_mean": {"r²SCAN": {"sign": "as of holes", "Hall_density_1e22_per_cm3": 2.12, "Hall_density_per_atom": 0.345, "Hall_mobility_for_each_nm_of_path_cm2_V_s": 1.36}, "PBEsol": {"sign": "as of holes", "Hall_density_1e22_per_cm3": 1.75, "Hall_density_per_atom": 0.285, "Hall_mobility_for_each_nm_of_path_cm2_V_s": 1.65}, "LAK": {"sign": "as of holes", "Hall_density_1e22_per_cm3": 2.58, "Hall_density_per_atom": 0.42, "Hall_mobility_for_each_nm_of_path_cm2_V_s": 1.12}, "HSE06": {"sign": "as of holes", "Hall_density_1e22_per_cm3": 2.11, "Hall_density_per_atom": 0.344, "Hall_mobility_for_each_nm_of_path_cm2_V_s": 1.36}, "r²SCAN with spin–orbit coupling": {"sign": "as of holes", "Hall_density_1e22_per_cm3": 2.11, "Hall_density_per_atom": 0.343, "Hall_mobility_for_each_nm_of_path_cm2_V_s": 1.36}}, "by_band_in_r²SCAN_for_equal_paths": {"about": "The bands near the Fermi level, upwards in energy, but for those with next to no part. Two that a screw axis sticks together on a face of the zone count as one.", "bands": [{"percent_of_the_conductivity": 0.2, "part_of_the_mean_Hall_coefficient_1e-10_m3_C": 0.267}, {"percent_of_the_conductivity": 55.1, "part_of_the_mean_Hall_coefficient_1e-10_m3_C": 10.3}, {"percent_of_the_conductivity": 44.1, "part_of_the_mean_Hall_coefficient_1e-10_m3_C": -6.94}, {"percent_of_the_conductivity": 0.6, "part_of_the_mean_Hall_coefficient_1e-10_m3_C": -0.64}]}, "magnetoresistance": {"about": "The rise of the resistivity in a field, in % and to no finer than 0.001, for equal paths. It depends only on the field times the path. A mean is over fields and currents along x, y and z. These values have no lab check.", "transverse_mean": {"r²SCAN": {"100 T nm": 4.1, "1000 T nm": 100.0}, "PBEsol": {"100 T nm": 4.1, "1000 T nm": 100.0}, "LAK": {"100 T nm": 4.2, "1000 T nm": 100.0}, "HSE06": {"100 T nm": 4.2, "1000 T nm": 100.0}, "r²SCAN with spin–orbit coupling": {"100 T nm": 4.0, "1000 T nm": 100.0}}, "longitudinal_mean": {"r²SCAN": {"100 T nm": 2.1, "1000 T nm": 28.0}, "PBEsol": {"100 T nm": 2.2, "1000 T nm": 28.0}, "LAK": {"100 T nm": 2.2, "1000 T nm": 28.0}, "HSE06": {"100 T nm": 2.3, "1000 T nm": 29.0}, "r²SCAN with spin–orbit coupling": {"100 T nm": 2.1, "1000 T nm": 28.0}}, "in_r²SCAN_at_100_T_nm": {"field along x": {"current along x": 2.2, "current along y": 3.8, "current along z": 4.9}, "field along y": {"current along x": 3.8, "current along y": 2.1, "current along z": 4.8}, "field along z": {"current along x": 3.6, "current along y": 3.6, "current along z": 2.1}}}, "Fermi_surface": {"r²SCAN": {"rho_lambda_1e-16_ohm_m2": {"along a": 22.0, "along c": 21.1, "mean": 21.7}, "mean_speed_1e5_m_s": 7.28, "ballistic_conductance_1e15_S_m2": {"(0001)": 0.35, "(10-10)": 0.343, "(11-20)": 0.338, "(10-11)": 0.346}}, "PBEsol": {"rho_lambda_1e-16_ohm_m2": {"along a": 21.9, "along c": 20.9, "mean": 21.6}, "mean_speed_1e5_m_s": 6.75, "ballistic_conductance_1e15_S_m2": {"(0001)": 0.352, "(10-10)": 0.345, "(11-20)": 0.34, "(10-11)": 0.348}}, "LAK": {"rho_lambda_1e-16_ohm_m2": {"along a": 22.1, "along c": 20.8, "mean": 21.6}, "mean_speed_1e5_m_s": 7.52, "ballistic_conductance_1e15_S_m2": {"(0001)": 0.355, "(10-10)": 0.343, "(11-20)": 0.337, "(10-11)": 0.346}}, "HSE06": {"rho_lambda_1e-16_ohm_m2": {"along a": 22.3, "along c": 20.8, "mean": 21.8}, "mean_speed_1e5_m_s": 8.15, "ballistic_conductance_1e15_S_m2": {"(0001)": 0.355, "(10-10)": 0.341, "(11-20)": 0.335, "(10-11)": 0.344}}, "r²SCAN with spin–orbit coupling": {"rho_lambda_1e-16_ohm_m2": {"along a": 22.0, "along c": 21.1, "mean": 21.7}, "mean_speed_1e5_m_s": 7.28, "ballistic_conductance_1e15_S_m2": {"(0001)": 0.349, "(10-10)": 0.343, "(11-20)": 0.337, "(10-11)": 0.345}}}, "at_0_K": {"Hall_coefficient_1e-10_m3_C": {"r²SCAN": {"equal_mean_free_paths": {"field along a": 2.43, "field along c": 3.43, "mean": 2.76}, "equal_relaxation_times": {"field along a": 1.23, "field along c": 4.55, "mean": 2.34}}}, "largest_change_of_a_component_with_finer_meshes_and_sheets_in_r²SCAN": {"equal_mean_free_paths": {"1e-10_m3_C": 0.012, "percent_of_the_largest_component": 0.3}, "equal_relaxation_times": {"1e-10_m3_C": 0.01, "percent_of_the_largest_component": 0.2}}}, "copper_calculated_likewise": {"Hall_coefficient_at_295_K_1e-10_m3_C": {"with_the_phonons'_scattering": {"r²SCAN": -0.399, "PBEsol": -0.389, "RPBE": -0.477}, "equal_mean_free_paths": {"r²SCAN": -0.357, "PBEsol": -0.358, "LAK": -0.35, "HSE06": -0.375}, "equal_relaxation_times": {"r²SCAN": -0.452, "PBEsol": -0.453, "LAK": -0.444, "HSE06": -0.472}}, "transverse_magnetoresistance_at_100_T_nm_percent": {"r²SCAN": 0.027, "PBEsol": 0.027, "LAK": 0.027, "HSE06": 0.028}}, "structure_in_r²SCAN": {"conventional_cell": {"lengths_A": [9.0197, 9.0197, 13.1695], "angles_deg": [90.0, 90.0, 120.0]}, "primitive_vectors_A": [[4.5099, 2.6038, 4.3898], [-4.5099, 2.6038, 4.3898], [0.0, -5.2075, 4.3898]], "fractional_sites": [["La", 0.337, 0.337, 0.337], ["La", 0.663, 0.663, 0.663], ["Zn", 0.098, 0.098, 0.098], ["Zn", 0.902, 0.902, 0.902], ["Zn", 0.0, 0.0, 0.5], ["Zn", 0.5, 0.0, 0.0], ["Zn", 0.0, 0.5, 0.0], ["Zn", 0.2885, 0.7115, 0.0], ["Zn", 0.0, 0.2885, 0.7115], ["Zn", 0.7115, 0.0, 0.2885], ["Zn", 0.7115, 0.2885, 0.0], ["Zn", 0.0, 0.7115, 0.2885], ["Zn", 0.2885, 0.0, 0.7115], ["Zn", 0.6531, 0.1602, 0.6531], ["Zn", 0.6531, 0.6531, 0.1602], ["Zn", 0.1602, 0.6531, 0.6531], ["Zn", 0.3469, 0.8398, 0.3469], ["Zn", 0.8398, 0.3469, 0.3469], ["Zn", 0.3469, 0.3469, 0.8398]]}, "notes_on_the_results": {"doubts": ["In HSE06 the program warned of a possible lower state, with a gap or unpaired spins, though true metals can get that warning too. None was searched for.", "In r²SCAN its bands' parts of the mean Hall coefficient for equal paths nearly cancel, so unequal scattering could change even its sign."]}, "run_times": ["r²SCAN relaxation of the crystal, with a search for lower electronic states, in our DFT code (19 atoms): 318 s on 32 vCPUs (AMD EPYC 9755).", "r²SCAN Fermi sheets at 295 K, with their orbits in a magnetic field, in our DFT code, in which at least one calculation stopped for want of memory: 317 s on 16 vCPUs (Intel Xeon).", "r²SCAN Fermi sheets at 295 K, with their orbits in a magnetic field, in our DFT code (19 atoms): 121 s on 16 vCPUs (AMD EPYC).", "r²SCAN Fermi sheets at 0 K, with their orbits in a magnetic field, in our DFT code, 2 runs (19 atoms): 152 to 225 s each on 16 vCPUs (Intel Xeon).", "PBEsol Fermi sheets at 295 K, with their orbits in a magnetic field, in our DFT code, in which at least one calculation stopped for want of memory: 573 s on 16 vCPUs (Intel Xeon).", "PBEsol Fermi sheets at 295 K, with their orbits in a magnetic field, in our DFT code (19 atoms): 162 s on 16 vCPUs (AMD EPYC 9755).", "LAK Fermi sheets at 295 K, with their orbits in a magnetic field, in our DFT code, in which at least one calculation stopped for want of memory: 318 s on 16 vCPUs (Intel Xeon).", "LAK Fermi sheets at 295 K, with their orbits in a magnetic field, in our DFT code (19 atoms): 91 s on 16 vCPUs (AMD EPYC).", "HSE06 Fermi sheets at 295 K, with their orbits in a magnetic field, in our DFT code, in which at least one calculation stopped for want of memory: 368 s on 16 vCPUs (AMD EPYC).", "HSE06 Fermi sheets at 295 K, with their orbits in a magnetic field, in our DFT code (19 atoms): 228 s on 16 vCPUs (Intel Xeon).", "r²SCAN with spin–orbit coupling Fermi sheets at 295 K, with their orbits in a magnetic field, in our DFT code, in which at least one calculation stopped for want of memory: 968 s on 16 vCPUs (Intel Xeon).", "r²SCAN with spin–orbit coupling Fermi sheets at 295 K, with their orbits in a magnetic field, in our DFT code (19 atoms): 228 s on 16 vCPUs (AMD EPYC).", "r²SCAN Fermi sheets at 295 K, for the sum over their triangles, in our DFT code (19 atoms): 93 s on 16 vCPUs (AMD EPYC).", "PBEsol Fermi sheets at 295 K, for the sum over their triangles, in our DFT code (19 atoms): 252 s on 16 vCPUs (Intel Xeon).", "LAK Fermi sheets at 295 K, for the sum over their triangles, in our DFT code (19 atoms): 100 s on 16 vCPUs (AMD EPYC).", "HSE06 Fermi sheets at 295 K, for the sum over their triangles, in our DFT code (19 atoms): 225 s on 16 vCPUs (AMD EPYC).", "r²SCAN with spin–orbit coupling Fermi sheets at 295 K, for the sum over their triangles, in our DFT code, in which at least one calculation stopped for want of memory: 291 s on 16 vCPUs (AMD EPYC).", "r²SCAN with spin–orbit coupling Fermi sheets at 295 K, for the sum over their triangles, in our DFT code (19 atoms): 191 s on 32 vCPUs (AMD EPYC)."]}